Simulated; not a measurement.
{"formula": "BiTeI", "space_group": "P3m1", "property": "a first look at the phonon spectrum and its stability", "method": {"name": "harmonic phonons in a learned potential, starting from the crystal as relaxed in r²SCAN+rVV10", "program": "the learned potential PET-OMat", "settings": {"potential": "PET-OMat"}, "run_in": "PET-OMat", "by_quantity": ["highest phonon at Γ without LO–TO splitting: PET-OMat, harmonic, on a structure that the potential relaxed and DFT didn't"], "in_general": "The potential, and not DFT, relaxes the crystal. Force constants come from moving each atom in a supercell. A potential has no electric fields or spins, so the LO–TO splitting is missing. In PET-MAD, 14 of 217 non-magnetic crystals known at room temperature have imaginary modes, and nine in ten of the stable ones' entropies lie within 8% of measured ones (CRC Handbook; Robie and Hemingway, 1995). The potential gives the forces, and no DFT is run. Our own scripts relax the crystal, and find the force constants and frequencies at the calculated wavevectors. phonopy interpolates, and the scripts sum over its modes.", "caveats": ["The potential has no electric fields, so a polar insulator's LO–TO splitting is missing, and the top of its spectrum may be too low. PET-OMat learned no dispersion forces, so the low modes that move whole layers, chains or molecules are unsure.", "Dispersion: every mode's frequency in cm⁻¹ along three lines from Γ, in the reciprocal axes of the conventional cell, up to the wave that doubles the primitive cell. A point with * is interpolated. A mode with * that lies below the lowest calculated one may be the interpolation's own error.", "It is sometimes given in P3, a subgroup of this structure's P3m1."]}, "notes": ["Dispersion: every mode's frequency in cm⁻¹ along three lines from Γ, in the reciprocal axes of the conventional cell, up to the wave that doubles the primitive cell. A point with * is interpolated. A mode with * that lies below the lowest calculated one may be the interpolation's own error."], "caution": "Some of these results are doubtful; see the notes after them.", "structure": {"cell": {"a": 4.357, "c": 7.012}, "sites": [["Bi", "1a", 0, 0, 0], ["Te", "1b", "1/3", "2/3", 0.2426], ["I", "1c", "2/3", "1/3", 0.7005]], "relaxed_in": "r²SCAN+rVV10", "starting_structure": "a calculated one from the Materials Project"}, "values": {"has_no_imaginary_phonon_by_a_learned_potential": false, "lowest_optical_phonon_at_Γ_(negative_if_imaginary)_by_a_learned_potential_in_cm⁻¹": 57, "highest_phonon_at_Γ_without_the_LO_shift_by_a_learned_potential_in_cm⁻¹": 149, "lowest_phonon_among_the_waves_that_double_the_cell_(negative_if_imaginary)_by_a_learned_potential_in_cm⁻¹": -10, "most_imaginary_phonon_(negative_or_0_if_there_is_none)_by_a_learned_potential_in_cm⁻¹": -10, "top_of_the_phonon_spectrum_by_a_learned_potential_in_cm⁻¹": 149, "mean_phonon_frequency_by_a_learned_potential_in_cm⁻¹": null, "ratio_of_the_lowest_phonon_gap's_upper_edge_to_its_lower_(1_if_there_is_no_gap)_by_a_learned_potential": null, "zero-point_energy_by_a_learned_potential_in_meV_per_atom": null, "vibrational_entropy_at_298_K_by_a_learned_potential_in_J/(K·mol_of_atoms)": null, "harmonic_heat_capacity_at_298_K_by_a_learned_potential_in_J/(K·mol_of_atoms)": null}, "notes_on_the_results": {"notes": ["Harmonic phonons in the learned potential PET-OMat, which learned PBE, from moving each atom in a supercell at least 21 Å across. The potential itself relaxed the crystal, to 44.35 Å³ per atom (15% more than in r²SCAN+rVV10, with c 12% longer), and every value here is for that structure, which DFT didn't relax. The potential has no electric fields, so a polar insulator's LO–TO splitting is missing, and the top of its spectrum may be too low. PET-OMat learned no dispersion forces, so the low modes that move whole layers, chains or molecules are unsure.", "Structure as PET-OMat, and not DFT, relaxed it: {\"group\": \"P3m1\", \"cell\": {\"a\": 4.423, \"c\": 7.854}, \"sites\": [[\"Bi\", \"1a\", 0, 0, 0], [\"Te\", \"1b\", \"1/3\", \"2/3\", 0.2165], [\"I\", \"1c\", \"2/3\", \"1/3\", 0.7357]]} Neighbours: Bi has 3 Te at 3.07 Å and 3 I at 3.29 Å [BiTe₃I₃ octahedron, angles 84 to 92°]. Te has 3 Bi at 3.07 Å. I has 3 Bi at 3.29 Å.", "Stability: there are imaginary modes at 1 of the 14 wavevectors that were calculated. The lowest mode is 10i cm⁻¹ at A. It has 44% of its kinetic energy on Bi, 28% on I and 28% on Te, and moves the atoms mostly perpendicular to c. So in this potential the crystal would distort at 0 K. A potential can invent such a mode, and only DFT can settle it.", "At Γ the optical modes are at 57 (×2), 96, 103 (×2) and 149 cm⁻¹. No mode elsewhere is higher.", "On the zone's boundary, where a wave doubles the cell, the lowest mode at each point is 10i cm⁻¹ at A, 29 cm⁻¹ at M and 30 cm⁻¹ at L.", "The following don't count as values, since they need every mode to be real. With every imaginary mode, which is 0.7% of all, taken as a real one of the same size, the sums over the zone give a mean frequency of 72 cm⁻¹, a zero-point energy of 13.5 meV per atom, and at 298 K an entropy of 55.5 and a heat capacity of 24.6 J/(K·mol of atoms).", "Along (ζ, 0, 0), ζ = 0: 0 (×3), 57 (×2), 96, 103 (×2), 149; ζ = 1/8*: 7i, 17, 28, 57, 74, 92, 102, 118, 144; ζ = 1/4*: 12, 28, 46, 56, 74, 88, 99, 121, 134; ζ = 3/8*: 23, 33, 53, 56, 66, 85, 96, 106, 129; ζ = 1/2: 29, 34, 52, 57, 64, 83, 96, 104, 129.", "Along (ζ, ζ, 0), ζ = 0: as above; ζ = 1/12*: 7i, 20, 30, 58, 75, 92, 102, 121, 142; ζ = 1/6: 12, 34, 46, 59, 72, 86, 99, 123, 125; ζ = 1/4*: 27, 46, 48, 62, 68, 81, 100, 110, 117; ζ = 1/3: 31, 51, 51, 59, 70, 80, 103, 105, 113; ζ = 1/2: 29, 34, 52, 57, 64, 83, 96, 104, 129.", "Along (0, 0, ζ), ζ = 0: as above; ζ = 1/8*: 9i (×2), 5, 57 (×2), 97, 103 (×2), 149; ζ = 1/4*: 14i (×2), 10, 58 (×2), 97, 103 (×2), 149; ζ = 7/24*: 14i (×2), 12, 58 (×2), 97, 103 (×2), 149; ζ = 3/8*: 12i (×2), 15, 58 (×2), 97, 104 (×2), 149; ζ = 1/2: 10i (×2), 17, 58 (×2), 97, 104 (×2), 149."], "on_the_method": {"caveats": ["Stability: there are imaginary modes at 1 of the 14 wavevectors that were calculated.", "The following don't count as values, since they need every mode to be real. With every imaginary mode, which is 0.7% of all, taken as a real one of the same size, the sums over the zone give a mean frequency of 72 cm⁻¹, a zero-point energy of 13.5 meV per atom, and at 298 K an entropy of 55.5 and a heat capacity of 24.6 J/(K·mol of atoms)."]}}, "run_times": {"this_calculation": ["The learned potential PET-OMat, relaxation, and finite-displacement phonons in a supercell (216 atoms, 18 displacements): 13 s on 4 vCPUs (AMD EPYC).", "phonopy, phonon spectrum and thermal properties from given force constants (3 atoms): 2 s on 4 vCPUs (Intel Xeon).", "phonopy, phonon dispersion from given force constants (3 atoms): 2 s on 4 vCPUs (Intel Xeon).", "Together these used 68 vCPU-seconds."]}}